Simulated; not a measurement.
{"step": "CHCHCCC* → CHCHC* + C2*", "face": "η₂-CuAl(001)", "about": "Part of a network of reactions for the thermal atomic layer deposition of CuAl on itself. The slab was cut from the crystal at rev-vdW-DF2's lattice (a = 12.064, b = 4.085, c = 6.914 Å), and is 11.3 Å thick, with its lowest 70% of atoms held and Al and Cu outermost. That cell is monoclinic, with β = 124.9°. In rev-vdW-DF2 it had the lowest surface energy of 43 endings of 6 low-index faces that aren't polar, each in its smallest cell, at chemical potentials midway between those of the film's equilibria with its two neighbouring solids. In rev-vdW-DF2's tests of this slab with Cl, CO and an adatom, a finer k-mesh than the energies' moved an energy of adsorption by up to 0.02 eV (1.6%), a wider cell (where the site was the same) by 0.01 eV (1.1%), and more held layers by 0.05 eV (3.6%), where the percentages are of those energies' mean size. The film is taken to be this form of the crystal, though it may grow in another, or be amorphous.", "method": "Plane-wave PAW DFT in our DFT code. rev-vdW-DF2 made the structures and vibrations, from starts that learned potentials proposed, and r²SCAN+rVV10, optB88-vdW and RPBE are single points on those structures. optB88-vdW is close kin to rev-vdW-DF2, so their agreement shows little, and RPBE has no dispersion, so it binds large fragments too weakly. A star marks what is adsorbed. Each fragment is alone in its cell on a clean face, where a film that grows is crowded and rough. Energies are electronic, with no zero-point energy unless they say so. The slab is Al60Cu55, with its lowest 80 atoms held, in a cell of 1.23 nm² by 27.5 Å, with a dipole correction. Its k-mesh is 2×2 shifted for structures and 3×3 shifted for energies, which are extrapolated from a Gaussian smearing of 0.2 eV. Each energy had a search for lower electronic states. rev-vdW-DF2's also tested for a magnet, and the other methods have spin only where it found one. Wavenumbers are with the slab held still, so by the reduced mass the stretch of a bond to one of its atoms is too low, by up to about half where that atom is much the lighter. Reactants and products are each at their lowest found, and apart, from runs that aren't among those timed here. Atoms count as bonded within 1.22 times the sum of their covalent radii plus 0.1 Å, and hollows of different stacking aren't told apart.", "search": "The learned potential PET-MAD began 18 scans and 40 guesses with the bonds half made, and refined the lowest, which it also tried at 24 other places. Another learned potential climbed from 32 copies of the lowest tops. DFT tried 2 of the lowest paths, and a lower one may exist. Moves between sites and conformers are taken to be faster than the step. One calculator jumped between all these structures, which is the likely cause of any warning on its trajectory's energy.", "known_errors": ["Against 15 barriers of small molecules on Ru, Rh, Ir and NiAl, derived from measurements (three are those of functionals that match molecular beams, one of them RPBE), the mean absolute error was 0.41 eV (46% of the mean size) in rev-vdW-DF2, 0.50 (55%) in r²SCAN+rVV10, 0.35 (39%) in optB88-vdW and 0.16 (18%) in RPBE. On average rev-vdW-DF2 put the 7 from the gas 0.56 eV (77%) too low, the 5 splittings on the surface 0.29 eV (31%) too low and the 3 recombinations 0.28 eV (22%) too high. In rev-vdW-DF2, 29 differences between them of over 0.2 eV (0.87 on average) were 58% off, and 86% had the right sign. So rev-vdW-DF2 missed our pass mark (0.2 eV and 25%, with differences under 50% off and 85% right in sign). RPBE met it. Trends between faces are barely tested. No measured case had a halogen, a precursor or a large ligand, or was on Mo or a silicide.", "A random 162 steps were searched again on PET-MAD alone, about three times as hard and from another seed. In rev-vdW-DF2 its top was over 0.1 eV lower (about 14% of a typical barrier) in 24, and that much higher in 11. Only 10 of the lower ones were converged saddles that lead to the products, and those were at most 0.5 eV lower.", "As a test of the program alone, VASP made r²SCAN+rVV10 single points on the same structures for 1099 steps of smaller fragments without spin. Its barriers differed from our DFT code's by a mean 0.004 eV (0.6% of their mean size), and by at most 0.03."], "outcome": "The top is a saddle that was converged on DFT's forces, with a negative curvature along its mode. DFT relaxations from its two sides gave the structures before and after it. Those could stop at 0.05 eV/Å, so either may be a shelf and no true minimum.", "top_above_the_reactants_eV": {"rev-vdW-DF2": 1.51, "r²SCAN+rVV10": 1.56, "optB88-vdW": 1.48, "RPBE": 1.82, "range": "0.34 eV, 21% of their mean size (0.08 eV without RPBE)"}, "reaction_energy_eV": {"rev-vdW-DF2": 0.97, "r²SCAN+rVV10": 0.87, "optB88-vdW": 0.93, "RPBE": 1.02, "range": "0.15 eV, 16% of their mean size (0.10 eV without RPBE)", "signs": "agree"}, "rates": {"about": "By transition-state theory, at kT/h over the highest in free energy of the top and the two sides, with no tunnelling, diffusion or count of equivalent paths. Where two fragments meet, a constant is per site, and is to be multiplied by both coverages. The adsorbate's atoms vibrate harmonically on a rigid slab, with imaginary modes and those under 50 cm⁻¹ raised to that, which understates the entropy of what is loosely bound.", "°C": [200, 300, 400], "forward": {"rev-vdW-DF2_zero_point_change_to_the_top_eV": -0.08, "rev-vdW-DF2_prefactor_over_the_top_at_300_°C_per_s": "5.9e+12", "log10_rate_constant_per_s": {"rev-vdW-DF2": [-2.5, 0.2, 2.1], "r²SCAN+rVV10": [-3.0, -0.2, 1.8], "optB88-vdW": [-2.2, 0.5, 2.3], "RPBE": [-5.9, -2.6, -0.2], "range": [3.7, 3.1, 2.5], "range_without_RPBE": [0.8, 0.7, 0.5]}}, "backward": {"rev-vdW-DF2_zero_point_change_to_the_top_eV": -0.03, "rev-vdW-DF2_prefactor_over_the_top_at_300_°C_per_s": "2.9e+12", "log10_rate_constant_per_s": {"rev-vdW-DF2": [6.9, 7.9, 8.6], "r²SCAN+rVV10": [5.5, 6.7, 7.6], "optB88-vdW": [6.9, 7.9, 8.5], "RPBE": [4.1, 5.6, 6.6], "range": [2.8, 2.3, 2.0], "range_without_RPBE": [1.4, 1.2, 1.0]}}}, "in_rev-vdW-DF2": {"apart": {"CHCHCCC*": "C to 2 Al; C to 1 Al and 1 Cu (×2)", "CHCHC*": "C to 2 Al and 2 Cu; C to 1 Al", "C2*": "C to 1 Al and 1 Cu (×2)"}, "along_the_path": {"before": {"eV_against_the_top_on_the_structures_mesh": -0.92, "parting_C2–C3_Å": 1.43, "bonded": "C to 1 Al and 2 Cu; C to 1 Al (×2); C to 2 Al"}, "top": {"eV_against_the_top_on_the_structures_mesh": 0.0, "parting_C2–C3_Å": 1.95, "bonded": "C to 1 Al and 2 Cu (×2); C to 1 Al and 1 Cu; C to 2 Al"}, "after": {"eV_against_the_top_on_the_structures_mesh": -0.76, "parting_C2–C3_Å": 2.94, "bonded": "C to 1 Al and 2 Cu (×2); C to 1 Al and 1 Cu; C to 1 Al; C to 2 Al"}}, "at_the_top": {"bonds_to_the_slab_Å": {"C1–Al(s)": [1.96], "C1–Cu(s)": [2.02, 2.16], "C2–Al(s)": [1.98], "C2–Cu(s)": [2.37], "C3–Al(s)": [1.9], "C3–Cu(s)": [2.22, 2.22], "C6–Al(s)": [2.04, 2.05]}, "own_bonds_Å": {"C1–C2": 1.32, "C3–C4": 1.42, "C4–H5": 1.1, "C4–C6": 1.43, "C6–H7": 1.1}, "bader_charge_e": -3.79, "bader_charges_e": {"C1": -0.99, "C2": -0.68, "C3": -1.0, "C4": -0.05, "H5": 0.04, "C6": -1.14, "H7": 0.02}, "work_function_eV": {"clean": 4.09, "with_it": 4.1}, "d_band_centre_of_the_bonded_atoms_when_clean_eV": -3.64, "largest_move_of_a_slab_atom_Å": 1.48, "wavenumbers_cm-1": "450i 189 201 242 293 306 381 394 416 459 563 705 777 863 1016 1166 1181 1336 1502 2960 3020", "structure_Å": "C1 0.00 0.00 0.74; C2 -1.30 0.25 0.81; C3 -2.60 -1.20 0.96; C4 -3.44 -0.82 2.03; H5 -3.41 -1.40 2.97; C6 -4.17 0.40 1.93; H7 -4.70 0.75 2.82; Cu(s) -0.46 -0.21 -1.36; Al(s) 1.70 -0.68 0.05; Cu(s) 0.72 1.73 -0.01; Al(s) -2.83 1.50 0.83; Cu(s) -3.04 -0.52 -1.10; Cu(s) -4.12 -2.46 -0.06; Al(s) -1.49 -2.55 0.21; Al(s) -5.22 -0.04 0.24"}}, "notes_on_the_results": {"doubts": ["The top moves an atom of the slab by 1.48 Å, so it doesn't simply lie on the face as that was cut."]}, "run_times": ["a search for a fragment's poses with the learned potential PET-MAD (122 atoms): 1,133 s on 16 vCPUs (Intel Xeon).", "a search for a step's saddles with the learned potential PET-MAD (122 atoms): 1,230 s on 16 vCPUs (AMD EPYC).", "rev-vdW-DF2 search for a saddle and its ends in our DFT code, with the learned potential PET-MAD choosing the steps (122 atoms): 1,412 s on 16 vCPUs (Intel Xeon).", "rev-vdW-DF2 relaxation of a slab in our DFT code (115 atoms): 109 s on 16 vCPUs (Intel Xeon).", "rev-vdW-DF2 single point on a slab in our DFT code, with a search for lower electronic states, 3 runs (115 to 122 atoms): 61 to 696 s each on 16 vCPUs (Intel Xeon).", "r²SCAN+rVV10 single point on a slab in our DFT code, with a search for lower electronic states, 2 runs (115 to 122 atoms): 171 to 378 s each on 16 vCPUs (AMD EPYC, Intel Xeon).", "optB88-vdW single point on a slab in our DFT code, with a search for lower electronic states, 2 runs (115 to 122 atoms): 136 to 266 s each on 16 vCPUs (Intel Xeon).", "RPBE single point on a slab in our DFT code, with a search for lower electronic states, 2 runs (115 to 122 atoms): 43 to 125 s each on 16 vCPUs (AMD EPYC, Intel Xeon).", "searches for saddles and their ends with a learned potential, and not DFT (122 atoms): 20 s on one shared H100.", "rev-vdW-DF2 force constants of an adsorbate by finite differences in our DFT code, 2 runs (122 atoms): 398 to 676 s each on 16 vCPUs (AMD EPYC, Intel Xeon)."]}